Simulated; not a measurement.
{"formula": "Ba2LaZn6", "space_group": "P6/mmm", "property": "plasma frequency and Fermi velocity", "method": {"name": "r²SCAN", "program": "The DFT code and BoltzTraP2 26.3.1", "known_error": "In our tests on 28 metals, its plasma frequencies missed the measured ones by 13% in the median and were mostly too high, most of all in the magnets Fe and FeSn, at 1.7 and 2.6 times the measured."}, "notes": ["BoltzTraP2 interpolated the bands from 480 irreducible k-points. The sums over the Fermi surface are at 300 K, without spin–orbit coupling. The plasma frequency is Drude's, unscreened. All electrons are taken to have one mean free path λ, which isn't calculated. Correlations that make electrons heavier are left out."], "structure": {"cell": {"a": 8.05, "c": 4.196}, "sites": [["Ba", "2c", "1/3", "2/3", 0], ["La", "1a", 0, 0, 0], ["Zn", "6k", 0.325, 0, 0.5]], "relaxed_in": "r²SCAN", "starting_structure": "a calculated one from the Alexandria database"}, "values": {"plasma_frequency_eV": 3.43, "rms_fermi_velocity_1e5_m_per_s": 3.24, "resistivity_times_mean_free_path_1e-16_ohm_m2": 15.4, "lowest_plasma_frequency_eV": 3.33, "highest_plasma_frequency_eV": 3.63, "resistivity_times_mean_free_path_along_best_axis_1e-16_ohm_m2": 13.3, "resistivity_times_mean_free_path_along_worst_axis_1e-16_ohm_m2": 16.6}, "ground_state": {"method": "r²SCAN", "program": "dft", "energy_above_hull_meV_per_atom": 78, "magnetic_order": "none"}, "notes_on_the_results": {"notes": ["The plasma frequency is 3.33 eV in the ab plane and 3.63 along c, with a root mean square of 3.43. On their own k-mesh, these sums have 1.13 states per eV and atom at the Fermi level.", "The resistivity times λ is 16.6 × 10⁻¹⁶ Ω m² in the ab plane and 13.3 along c, with a harmonic mean of 15.4."]}, "run_times": {"this_property": ["r²SCAN single point with band energies (9 atoms, 250 k-points, bands at 42 k-points): 12 s on 4 vCPUs (AMD EPYC).", "r²SCAN single point with band energies, 6 runs (9 atoms, 250 k-points): from 6 s (bands at 90 k-points) to 55 s (bands at 320 k-points) on 16 vCPUs, summing to 2.1 min.", "BoltzTraP2, band interpolation and Boltzmann transport, 4 runs (9 atoms, 8 bands): from 5 s (42 irreducible k-points) to 9 s (480 irreducible k-points) on 4 vCPUs (AMD EPYC), summing to 26 s.", "Together these used 37 vCPU-minutes."]}}